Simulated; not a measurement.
{"material": "amorphous Mg₀.₉P₀.₁O₁.₁₅ on GaN", "family": "amorphous insulators on GaN and silicon carbide", "design": {"channel": "GaN", "host": "Mg", "guest": "P", "share": 0.1, "nitrogen": 0}, "what": "one cell of amorphous Mg₀.₉P₀.₁O₁.₁₅", "formula": "Mg54O69P6", "method": "Quenched from the melt with the learned potential PET-MAD, which also gave the vibrations, and relaxed with its cell in r²SCAN (our DFT code). The gap with vibrations is from one snapshot, so its difference from the gap at rest is noisy. A gap is at Γ. It passes over one filled level for every 20 anions, and up to as many empty ones that are spread over fewer than ten atoms. The optical permittivity is from r²SCAN in VASP.", "check_against_measurements": {"summary": "Barriers for holes were compared with 18 photoemission values from three groups, mostly of simple oxides on GaN. A change of insulator within one group's values was 0.63 eV off, against 1.03 eV for predicting no change, but among the metal oxides alone it was hardly better than predicting no change. Barriers for electrons failed the same check (1.6 eV off, no better than no change), and oxynitrides, the interface's own dipole and the other properties are unchecked.", "properties": {"barrier for holes": {"bar": "missed, with an error in a change of 0.63 eV, where 0.5 was allowed and predicting no change gives 1.03", "least_change_taken_as_resolved": "0.65 eV"}}, "failed": {"barrier for electrons": "an error in a change of 1.63 eV, against a bar of 0.50 and 1.60 for predicting no change"}}, "known_limit": "Against 12 measured cases on GaN and SiC, ten of this method's conduction edges were within about 0.8 eV, as often high as low. MgO's was about 3 eV too low, and that of an oxide of Al and Ti 1.5 eV too high. So a change in the barrier for electrons between insulators was no better than predicting none.", "caveats": ["By our own rule, a cell is partly crystallised if its cations' strongest Bragg peak is over half a perfect crystal's. Glassy ones have 0.15 to 0.4 of it, and some lie between.", "The hybrid's gaps of these glasses can miss those of real films by about 2 eV either way. Silica's is 9.9 eV against a measured 8.9 (Afanas'ev and Stesmans, 2000), and MgO's barriers on GaN are 2.3 eV for holes and 0.1 for electrons, against a measured 1.2 and 2.8 (Supardan and colleagues, 2019)."], "quench_ps": 14.4, "partly_crystallised": false, "density_g_cm3": 2.892, "optical_permittivity_zz": 2.758, "gap_ev": {"r2scan": 3.656, "hse06": 4.63, "dielectric_dependent_pbe0": 6.423, "dielectric_dependent_pbe0_with_vibrations": 6.003}, "cations": {"Mg": {"anions_around": 4.519, "median_bond_angstrom": 2.017}, "P": {"anions_around": 4.0, "median_bond_angstrom": 1.536}}, "largest_force_left_ev_angstrom": 0.051, "structure_from_learned_potential": {"lattice_angstrom": [[11.433, 0.0, 0.0], [0.0, 11.433, 0.0], [0.0, 0.0, 11.433]], "sites_fractional": [["O", 0.0301, 0.7131, 0.0888], ["O", 0.6711, 0.9717, 0.6145], ["Mg", 0.6757, 0.204, 0.1047], ["O", 0.5773, 0.6893, 0.255], ["O", 0.6115, 0.213, 0.7305], ["Mg", 0.9195, 0.8224, 0.0078], ["O", 0.4034, 0.0432, 0.6072], ["P", 0.6303, 0.5478, 0.6518], ["O", 0.2854, 0.0354, 0.9148], ["Mg", 0.3371, 0.5364, 0.2533], ["O", 0.2512, 0.2265, 0.3987], ["Mg", 0.5865, 0.9757, 0.3407], ["O", 0.5593, 0.0366, 0.8783], ["Mg", 0.8553, 0.615, 0.1056], ["O", 0.5651, 0.8733, 0.0193], ["Mg", 0.3972, 0.9056, 0.9375], ["O", 0.9683, 0.4929, 0.8107], ["Mg", 0.5007, 0.7092, 0.7734], ["Mg", 0.9233, 0.4122, 0.2347], ["O", 0.9398, 0.966, 0.1201], ["Mg", 0.5484, 0.2173, 0.8975], ["Mg", 0.5471, 0.4228, 0.4391], ["Mg", 0.1076, 0.9642, 0.0198], ["Mg", 0.4151, 0.623, 0.9898], ["O", 0.5054, 0.5002, 0.666], ["O", 0.9318, 0.9608, 0.5503], ["Mg", 0.923, 0.7742, 0.5071], ["O", 0.9518, 0.5583, 0.5241], ["O", 0.6957, 0.2967, 0.9486], ["Mg", 0.4704, 0.1235, 0.1938], ["Mg", 0.532, 0.9917, 0.7097], ["O", 0.1293, 0.2854, 0.228], ["O", 0.5202, 0.852, 0.4492], ["O", 0.6783, 0.4989, 0.5381], ["O", 0.191, 0.5663, 0.1731], ["O", 0.1318, 0.5782, 0.3981], ["P", 0.2263, 0.5954, 0.8071], ["O", 0.4535, 0.5135, 0.1149], ["Mg", 0.3697, 0.1892, 0.5289], ["Mg", 0.8517, 0.0276, 0.4138], ["Mg", 0.4147, 0.3582, 0.0571], ["Mg", 0.2801, 0.7971, 0.7058], ["O", 0.4142, 0.5315, 0.4151], ["Mg", 0.3004, 0.5504, 0.5464], ["P", 0.6426, 0.9603, 0.9517], ["Mg", 0.2919, 0.9541, 0.267], ["Mg", 0.8586, 0.6243, 0.7614], ["O", 0.8805, 0.576, 0.2712], ["O", 0.3101, 0.7285, 0.5497], ["O", 0.1453, 0.4349, 0.5465], ["O", 0.7475, 0.9268, 0.3224], ["O", 0.7783, 0.7755, 0.1188], ["O", 0.8644, 0.6725, 0.9263], ["P", 0.9762, 0.3604, 0.7927], ["Mg", 0.4614, 0.6994, 0.3904], ["Mg", 0.7962, 0.5499, 0.4221], ["O", 0.0337, 0.7874, 0.3666], ["O", 0.9182, 0.2921, 0.8945], ["O", 0.342, 0.6615, 0.8255], ["O", 0.9937, 0.0818, 0.3235], ["Mg", 0.6602, 0.8149, 0.5369], ["O", 0.1749, 0.9304, 0.6807], ["Mg", 0.967, 0.0944, 0.8879], ["O", 0.1414, 0.6893, 0.7607], ["Mg", 0.1479, 0.4267, 0.0861], ["Mg", 0.4655, 0.7987, 0.1722], ["Mg", 0.9141, 0.1579, 0.6071], ["O", 0.8969, 0.7733, 0.684], ["Mg", 0.3724, 0.9024, 0.515], ["Mg", 0.971, 0.1395, 0.159], ["O", 0.1041, 0.3195, 0.7885], ["Mg", 0.104, 0.9947, 0.5319], ["O", 0.4623, 0.3695, 0.8711], ["O", 0.3263, 0.7402, 0.2846], ["O", 0.9748, 0.4631, 0.0746], ["O", 0.5645, 0.6366, 0.909], ["O", 0.7708, 0.7187, 0.4513], ["O", 0.3431, 0.3497, 0.238], ["O", 0.4299, 0.8636, 0.7667], ["Mg", 0.2142, 0.7373, 0.1293], ["O", 0.0703, 0.1323, 0.019], ["Mg", 0.2842, 0.3538, 0.8352], ["Mg", 0.2835, 0.0563, 0.74], ["Mg", 0.8311, 0.3756, 0.0224], ["Mg", 0.1586, 0.2916, 0.632], ["O", 0.6185, 0.6838, 0.6504], ["O", 0.9069, 0.3225, 0.6837], ["O", 0.1847, 0.5462, 0.9238], ["O", 0.7217, 0.5138, 0.0579], ["Mg", 0.486, 0.3263, 0.6928], ["Mg", 0.7682, 0.2401, 0.799], ["O", 0.1752, 0.9062, 0.1608], ["Mg", 0.8193, 0.9377, 0.7021], ["O", 0.3559, 0.7726, 0.0394], ["O", 0.6747, 0.4233, 0.3213], ["Mg", 0.7349, 0.7527, 0.2894], ["O", 0.6218, 0.1423, 0.2701], ["O", 0.2564, 0.4972, 0.7218], ["O", 0.5159, 0.2733, 0.5179], ["Mg", 0.0185, 0.5914, 0.9582], ["Mg", 0.7813, 0.9431, 0.1601], ["O", 0.231, 0.9395, 0.4244], ["Mg", 0.0641, 0.2205, 0.3965], ["O", 0.709, 0.0412, 0.0374], ["O", 0.2571, 0.3253, 0.0013], ["Mg", 0.6965, 0.7183, 0.974], ["O", 0.7117, 0.5146, 0.7546], ["P", 0.2557, 0.2543, 0.2663], ["Mg", 0.236, 0.1612, 0.0194], ["P", 0.0534, 0.4925, 0.4672], ["Mg", 0.0416, 0.6442, 0.2548], ["Mg", 0.6187, 0.4689, 0.9169], ["Mg", 0.6106, 0.5277, 0.1915], ["O", 0.7906, 0.1777, 0.4785], ["Mg", 0.7286, 0.2587, 0.3349], ["O", 0.5047, 0.214, 0.0625], ["O", 0.727, 0.8869, 0.8771], ["Mg", 0.6453, 0.1585, 0.5711], ["Mg", 0.2018, 0.7613, 0.41], ["O", 0.4561, 0.9611, 0.2312], ["O", 0.8577, 0.0973, 0.7587], ["O", 0.3149, 0.2489, 0.6894], ["Mg", 0.0357, 0.9207, 0.2593], ["O", 0.0781, 0.1659, 0.5576], ["O", 0.8379, 0.2656, 0.1771], ["O", 0.9986, 0.3902, 0.3923], ["O", 0.2929, 0.1404, 0.2002], ["O", 0.0053, 0.921, 0.8908], ["Mg", 0.0425, 0.8393, 0.7497]]}, "structure_after_r2scan": {"lattice_angstrom": [[11.373, 0.214, -0.026], [0.214, 11.328, -0.134], [-0.026, -0.134, 11.604]], "sites_fractional": [["O", 0.0256, 0.7123, 0.1003], ["O", 0.669, 0.9802, 0.6088], ["Mg", 0.6801, 0.2072, 0.0872], ["O", 0.5819, 0.6833, 0.2719], ["O", 0.6207, 0.2491, 0.7246], ["Mg", 0.9182, 0.8295, 0.0217], ["O", 0.3937, 0.0393, 0.6129], ["P", 0.6384, 0.5605, 0.6534], ["O", 0.2715, 0.0208, 0.9258], ["Mg", 0.3395, 0.5325, 0.2565], ["O", 0.2756, 0.2032, 0.3925], ["Mg", 0.5812, 0.9634, 0.3463], ["O", 0.5659, 0.0619, 0.8474], ["Mg", 0.8511, 0.6226, 0.1044], ["O", 0.5388, 0.9412, 0.0206], ["Mg", 0.3873, 0.8889, 0.9461], ["O", 0.9748, 0.4905, 0.8212], ["Mg", 0.4999, 0.7057, 0.7763], ["Mg", 0.8692, 0.4217, 0.2401], ["O", 0.9207, 0.9691, 0.1318], ["Mg", 0.5508, 0.2363, 0.8859], ["Mg", 0.5555, 0.4168, 0.4344], ["Mg", 0.1236, 0.9631, 0.0139], ["Mg", 0.4126, 0.6064, 0.9851], ["O", 0.515, 0.5193, 0.6819], ["O", 0.9348, 0.9655, 0.5486], ["Mg", 0.9281, 0.7804, 0.5093], ["O", 0.9545, 0.5533, 0.5301], ["O", 0.6996, 0.3068, 0.9429], ["Mg", 0.4875, 0.0801, 0.1481], ["Mg", 0.5288, 0.9782, 0.7012], ["O", 0.1466, 0.2801, 0.2384], ["O", 0.5154, 0.8496, 0.4576], ["O", 0.6733, 0.5072, 0.5358], ["O", 0.1885, 0.5575, 0.1768], ["O", 0.1312, 0.574, 0.4044], ["P", 0.2248, 0.598, 0.7997], ["O", 0.4576, 0.5118, 0.1201], ["Mg", 0.3779, 0.1894, 0.5366], ["Mg", 0.8552, 0.0245, 0.4108], ["Mg", 0.4136, 0.3548, 0.0641], ["Mg", 0.2762, 0.7899, 0.6983], ["O", 0.4159, 0.5227, 0.419], ["Mg", 0.287, 0.5469, 0.5326], ["P", 0.6314, 0.9818, 0.9335], ["Mg", 0.2847, 0.9699, 0.2674], ["Mg", 0.8731, 0.6314, 0.7645], ["O", 0.8624, 0.594, 0.2738], ["O", 0.307, 0.7264, 0.5437], ["O", 0.1443, 0.4133, 0.5295], ["O", 0.7466, 0.9209, 0.3299], ["O", 0.7613, 0.7852, 0.114], ["O", 0.8695, 0.6766, 0.9304], ["P", 0.9835, 0.3572, 0.7974], ["Mg", 0.4609, 0.6914, 0.403], ["Mg", 0.8005, 0.5573, 0.4346], ["O", 0.0315, 0.7858, 0.3648], ["O", 0.9253, 0.2894, 0.8951], ["O", 0.3396, 0.6637, 0.8193], ["O", 0.9957, 0.0844, 0.3252], ["Mg", 0.6614, 0.8187, 0.5363], ["O", 0.1706, 0.9278, 0.6813], ["Mg", 0.9509, 0.0897, 0.9018], ["O", 0.1353, 0.6941, 0.7615], ["Mg", 0.1382, 0.4089, 0.1134], ["Mg", 0.4564, 0.7779, 0.1882], ["Mg", 0.919, 0.1584, 0.6035], ["O", 0.8997, 0.7813, 0.6853], ["Mg", 0.3644, 0.903, 0.5125], ["Mg", 0.9641, 0.1346, 0.1638], ["O", 0.1127, 0.3136, 0.7921], ["Mg", 0.1065, 0.996, 0.5319], ["O", 0.4564, 0.3917, 0.8819], ["O", 0.3258, 0.72, 0.2882], ["O", 0.9704, 0.4641, 0.0883], ["O", 0.5644, 0.6425, 0.9161], ["O", 0.7776, 0.7243, 0.4595], ["O", 0.3581, 0.3416, 0.2422], ["O", 0.4186, 0.8669, 0.7726], ["Mg", 0.213, 0.7292, 0.1367], ["O", 0.0636, 0.1295, 0.0272], ["Mg", 0.2809, 0.3646, 0.8444], ["Mg", 0.2896, 0.0284, 0.7533], ["Mg", 0.8388, 0.3739, 0.0216], ["Mg", 0.1649, 0.2889, 0.6361], ["O", 0.6208, 0.698, 0.6529], ["O", 0.9151, 0.3228, 0.6881], ["O", 0.1936, 0.5442, 0.9144], ["O", 0.7262, 0.5107, 0.0666], ["Mg", 0.4834, 0.349, 0.6904], ["Mg", 0.7741, 0.2515, 0.7944], ["O", 0.1741, 0.9037, 0.1616], ["Mg", 0.8203, 0.9456, 0.6879], ["O", 0.3576, 0.759, 0.0466], ["O", 0.6896, 0.4122, 0.3176], ["Mg", 0.7452, 0.7477, 0.292], ["O", 0.6411, 0.1119, 0.2332], ["O", 0.2501, 0.5034, 0.7071], ["O", 0.5214, 0.2701, 0.5106], ["Mg", 0.0257, 0.5857, 0.9716], ["Mg", 0.7552, 0.9601, 0.1649], ["O", 0.2267, 0.9367, 0.4204], ["Mg", 0.0735, 0.2225, 0.3932], ["O", 0.725, 0.049, 0.0027], ["O", 0.2535, 0.3257, 0.0078], ["Mg", 0.7006, 0.7269, 0.9632], ["O", 0.7288, 0.5295, 0.7477], ["P", 0.2761, 0.2432, 0.2666], ["Mg", 0.2278, 0.1633, 0.0213], ["P", 0.0509, 0.4852, 0.4625], ["Mg", 0.0364, 0.6349, 0.2569], ["Mg", 0.6224, 0.4741, 0.9253], ["Mg", 0.614, 0.5281, 0.1954], ["O", 0.7883, 0.1759, 0.4749], ["Mg", 0.7268, 0.2369, 0.3237], ["O", 0.5096, 0.2105, 0.0487], ["O", 0.6875, 0.8757, 0.8671], ["Mg", 0.6504, 0.1664, 0.5769], ["Mg", 0.2007, 0.7609, 0.4044], ["O", 0.4517, 0.9455, 0.2409], ["O", 0.8612, 0.0988, 0.7562], ["O", 0.3276, 0.2687, 0.6881], ["Mg", 0.0298, 0.9158, 0.2544], ["O", 0.0838, 0.1683, 0.5534], ["O", 0.8323, 0.2623, 0.168], ["O", 0.9886, 0.3968, 0.3783], ["O", 0.3079, 0.1335, 0.1865], ["O", 0.0037, 0.9187, 0.9027], ["Mg", 0.0398, 0.8464, 0.7568]]}, "run_times": ["r²SCAN and HSE06 on the channel's crystal in our DFT code (4 atoms): 11 s on 16 vCPUs (Intel Xeon).", "melt, quench and vibrations of the glass with PET-MAD, 6 runs (129 atoms): 1,423 to 2,950 s each on 4 vCPUs (AMD EPYC, Intel Xeon).", "r²SCAN relaxation of the glass in our DFT code, 6 runs (129 atoms): 160 to 413 s each on 16 vCPUs (Intel Xeon).", "levels of the glass in our DFT code, once with HSE06 and twice with dielectric-dependent PBE0, 6 runs (129 atoms): 601 to 779 s each on 16 vCPUs (Intel Xeon).", "melt and quench of the insulator on the channel with PET-MAD, 10 runs (310 atoms): 1,066 to 3,032 s each on 16 vCPUs (AMD EPYC, Intel Xeon).", "r²SCAN relaxation of the stack in our DFT code, 10 runs (400 atoms): 438 to 1,544 s each on 16 vCPUs (Intel Xeon)."]}